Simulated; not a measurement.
{"formula": "Ba2TiO4", "space_group": "P2_1/c", "property": "point defect", "of": {"defect": "C on O's site", "site": ["O", "4e", 0.1424, 0.6755, 0.6375]}, "method": {"name": "r²SCAN supercell at one k-point, searched from several starting structures in PBEsol, relaxed in VASP, given its energies by single points in our DFT code, corrected for its size, and set against HSE06's band edges, with VASP's changes of energy in a larger supercell of 112 atoms", "program": "VASP 6.6.1 for the supercells' structures, with our DFT code for their energies, our DFT code for the band edges and the permittivity, and pydefect 0.10.1 for the correction", "known_error": "Twenty-four acceptors' levels were 0.26 eV from measured ones on average, and mostly too deep; formation energies were 0.5 eV off for Schottky and Frenkel pairs, nearly all in halides, and a like calculation of neutral oxygen vacancies was 0.8 eV off; those tests had no larger supercell, with which 21 acceptors' error fell from 0.22 to 0.16 eV. All those tests but the oxygen vacancies' had VASP's energies for the supercells, and not our DFT code's. The cells weren't relaxed again in our DFT code, which would usually change the energies only slightly. A capture's relaxation and emission peak are more sensitive to that."}, "notes": ["The remaining notes are on the crystal's structure and ground state.", "In a wide-gap oxide of Ti, V, Nb, Ta, Mo or W, the gap in r²SCAN is typically 0 to 15% below the measured edge of absorption, by our tests."], "caution": "Some of these results are doubtful; see the notes after them.", "values": {"host_band_gap_eV": 5.74, "stable_charges": [4, 2, 1, 0, -1, -2], "further_charges_may_be_stable": true, "transition_levels": [{"charges": "+4/+2", "above_valence_band_eV": 2.78, "below_conduction_band_eV": 2.95}, {"charges": "+2/+1", "above_valence_band_eV": 2.81, "below_conduction_band_eV": 2.93}, {"charges": "+1/0", "above_valence_band_eV": 3.31, "below_conduction_band_eV": 2.43}, {"charges": "0/-1", "above_valence_band_eV": 3.32, "below_conduction_band_eV": 2.42}, {"charges": "-1/-2", "above_valence_band_eV": 4.01, "below_conduction_band_eV": 1.73}], "formation_energy_with_fermi_level_at_valence_band_top_eV": {"+4": -7.92, "+3": -5.01, "+2": -2.36, "+1": 0.44, "0": 3.75, "-1": 7.07, "-2": 11.08}, "formation_energy_with_fermi_level_in_mid_gap_eV": 3.31, "growth_for_these_energies": {"favours_the_defect": "most", "chemical_potentials_from_elements_at_0_K_eV": {"C": -0.07, "O": -4.98}, "in_equilibrium_with": ["solid Ba₃TiO₅ from the Materials Project", "solid BaC₆ from the Materials Project", "solid TiC from the Materials Project"]}, "unpaired_electrons": {"+4": 0, "+2": 0, "+1": 1, "0": 2, "-1": 1, "-2": 0}}, "structure": {"cell": {"a": 6.148, "b": 7.682, "c": 11.873, "beta": 117.45}, "sites": [["Ba", "4e", 0.0251, -0.0011, 0.3007], ["Ba", "4e", 0.3069, 0.1594, 0.0743], ["Ti", "4e", 0.3434, 0.72, 0.0828], ["O", "4e", 0.1424, 0.6755, 0.6375], ["O", "4e", 0.2591, 0.6813, 0.4281], ["O", "4e", 0.2791, 0.0091, 0.5655], ["O", "4e", 0.3336, 0.2397, 0.8116]], "relaxed_in": "r²SCAN", "starting_structure": "a measured one from the Crystallography Open Database"}, "ground_state": {"method": "r²SCAN", "program": "our DFT code", "energy_above_hull_meV_per_atom": 0, "magnetic_order": "none"}, "notes_on_the_results": {"notes": ["Charges from +4 to −2 were calculated, in a supercell of 56 atoms whose images lie 9.8 Å apart. There, at one mean-value k-point, away from Γ, VASP relaxed 141 defect structures with PBEsol, and then, with r²SCAN, the best at each charge that the defect held. A relaxation stops, often at its first step in the second functional, once it is predicted to gain under 4 meV more in the first or 8 meV in the second, and that gain is counted. One that runs out of steps may have up to 50 meV left. The size correction (after Kumagai and Oba) uses a static permittivity of 13.0 to 16.5 by axis. Each of three sites of O had its own search through the charges. The numbers here are for the site O1, on which the defect costs least in r²SCAN, to within 0.05 eV, at a charge of +1. Of the four sites that O has, only three were calculated.", "Aligned by the mean electrostatic potential, HSE06's valence-band top lies 0.70 eV below r²SCAN's, and its conduction-band bottom 0.29 eV above r²SCAN's, whose gap is 4.75 eV with the supercell's settings. Unless it is said below, a deep level stays put while those edges move, so its depth changes by that edge's shift.", "The formation energies and levels are from single points in our DFT code with r²SCAN, at the same k-point, on the structures that VASP relaxed: the perfect cell's and the defect's at charges of +4, +3, +2, +1, 0, −1 and −2. The elements' energies are our DFT code's too, as the chemical potentials are. The structures, the spins, the orbitals that decide which states count, the changes in the larger supercell and the relaxation that follows a capture are VASP's. So are r²SCAN's own gap and band edges above, and the energy by which the perfect crystal traps a carrier, which therefore compares only roughly with the energies here. Any other structure's energy is VASP's, plus the two codes' difference at the nearest of those charges.", "With r²SCAN, VASP also relaxed the states that are stable or nearly so in a larger supercell, of 112 atoms whose images lie 13.1 Å apart, and corrected them likewise. That changed their energies by −0.10 eV at +4, −0.08 eV at +3, +0.07 eV at +2, +0.12 eV at +1, −0.01 eV at 0, −0.02 eV at −1 and −0.06 eV at −2. The results include those changes, while the structures, the relaxation that follows a capture and any other state's energy are the first cell's. Counting from the valence-band top, the first cell alone gave (+4/+2) at 2.70 eV; (+2/+1) at 2.75 eV; (+1/−1) at 3.39 eV; (−1/−2) at 4.05 eV. A still larger cell might move (+1/0) and the formation energy by up to as much again, either way.", "The level (+4/+2) takes more than one electron at once (negative U), and there the charge +3 lies 0.13 eV higher.", "At a charge of −2, it has 1 Ti at 1.88 Å and 2 Ba at 2.74 to 2.77 Å, where O had 1 Ti at 1.83 Å and 2 Ba at 2.71 to 2.75 Å. At a charge of −1, with one unpaired electron and 67% of the atoms' spin on one C, it has 1 Ti at 1.96 Å and 2 Ba at 2.81 to 2.85 Å, where O had 1 Ti at 1.83 Å and 2 Ba at 2.71 to 2.92 Å. At a charge of 0, with two unpaired electrons and 73% of the atoms' spin on one C, it has 1 Ti at 2.05 Å and 4 Ba at 2.85 to 2.97 Å, where O had 1 Ti at 1.83 Å and 4 Ba at 2.71 to 2.98 Å. At a charge of +1, with one unpaired electron and 76% of the atoms' spin on one C and one O, it has 1 O at 1.38 Å, where O had 1 Ti at 1.83 Å and 1 Ba at 2.71 Å (of which 1 Ba is now 4.66 Å away and 1 Ti is now 2.11 Å away), and lies 2.1 Å off the site, and one O atom has moved 1.1 Å towards the defect's site. At a charge of +2, it has 1 O at 1.27 Å, where O had 1 Ti at 1.83 Å and 1 Ba at 2.71 Å (of which 1 Ba is now 4.68 Å away and 1 Ti is now 2.13 Å away), and lies 2.1 Å off the site, and one O atom has moved 1.1 Å towards the defect's site.", "No figures are given for its capture of a hole at a charge of +3, since the larger supercell changed the energies of the two charges, but the atoms' relaxation between them was calculated only in the smaller one.", "At a charge of +4, +2 and 0 at least one starting structure didn't settle, or rearranged the whole cell, and is left out.", "The levels on the other sites are only for information, and are from r²SCAN's energies in the first supercell, counted from HSE06's valence-band top. On O4 it costs 0.01 eV more in mid-gap, and has (+4/+2) at 2.03 eV; (+2/+1) at 2.57 eV; (+1/−1) at 3.35 eV; (−1/−2) at 4.09 eV, though that isn't settled. On O3 it costs 0.04 eV less in mid-gap, and has (+4/+3) at 2.38 eV; (+3/+1) at 2.68 eV; (+1/−1) at 3.42 eV; (−1/−2) at 4.13 eV. On O4 the levels aren't settled, since at a charge of +4 the whole cell rearranged. Started from the same rearrangement, the perfect supercell gains nothing that matters in PBEsol, so the rearrangement is the defect's own, and reaches too far for this cell. So a lower state on another site may have been missed.", "O₂ is taken as no richer than at 1000 K and 1 bar, and all else is at 0 K. With the Fermi level less than 1.98 eV above the valence-band top, or less than 0.19 eV below the conduction-band bottom, its energy is below zero, so it would form until it had pushed the Fermi level back.", "The size correction reaches 2.1 eV in the first supercell, so the energy at a charge of +4 is less sure. The charge 0 is stable by only 0.01 eV, which is within this method's error, so it may not be stable at all. Its structure at a charge of +4 isn't described here, and may differ by bonds that are broken or made. No charge more positive than +4 was calculated, though it may reach one, so a level may be missing, and the formation energy too high. Each charge's spin was chosen at a k-point that splits degenerate levels, and in PBEsol unless another came close there, so a higher one may be the true one. At a charge of +1 and +2 it has moved so far that it is really an interstitial beside a vacancy. Only the nearest neighbours are listed, so longer bonds may be left out. An element's sites are numbered in the order in which the structure lists them. In such a compound of Ti, HSE06's gap may be too wide as well as too narrow, and the levels' depths err with it. The edges' error also passes into the formation energies of charged states, and of those with a shallow or localised carrier."]}, "run_times": {"this_property": ["Our DFT code, r²SCAN single point, 9 runs: from 14 s (28 atoms, 24 k-points) to 2.6 min (56 atoms, 1 k-point, spin-polarised, charged cell) on 4 vCPUs, summing to 10 min.", "Our DFT code, HSE06 single point with band energies (28 atoms, 12 k-points, bands at 7 k-points): 4.8 min on 16 vCPUs (AMD EPYC).", "Our DFT code, r²SCAN single point with band energies (28 atoms, 40 k-points, bands at 4 k-points): 10 s on 16 vCPUs (AMD EPYC).", "Our DFT code, r²SCAN DFPT Γ-point phonons, permittivity and Born charges with their ground state (28 atoms, 24 k-points, further k-points of its own for the field's response): 1.8 min on 16 vCPUs (AMD EPYC).", "pydefect, finite-size charge corrections, 138 runs: 2 to 5 s each on 4 vCPUs, summing to 5.0 min.", "Its runs, timed or not, include those on the perfect crystal, and any on an element, but not those behind its hull of competing phases."]}}